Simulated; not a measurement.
{"guest": "I", "face": "NiSi(111)", "about": "I in place of Ni, from the face inwards. That bears on whether it gathers at the face of a growing film of NiSi, or is buried in it. The face was cut from the crystal with a = 5.16, b = 3.36, c = 5.60 Å, with Ni and Si outermost.", "method": "Plane-wave PAW DFT in VASP 6.6.1, with its usual datasets at 450 eV. rev-vdW-DF2 made the structures, from the proposals of the learned potential PET-MAD. RPBE, BEEF-vdW and r²SCAN+rVV10 are single points on those, with all lengths scaled to each one's own lattice. The face is an ideal one, in a small cell with no other defect, and energies are electronic unless they say otherwise. The slab is Ni36Si40, 10.7 Å thick with its lowest 26 atoms held, in a cell of 0.77 nm² by 24.3 Å. Its k-mesh is 2×3 shifted for structures and 4×5 shifted for energies, which are extrapolated from a Gaussian smearing of 0.2 eV, and have a dipole correction. The slab's runs have no spin, and each state was tested for a magnet from one start in rev-vdW-DF2. As the clean slab relaxed, an atom moved by 0.33 Å from the ideal cut. Against rev-vdW-DF2's, lengths are +1.0% in RPBE, +0.5% in BEEF-vdW, -0.8% in r²SCAN+rVV10. The guest is counted from HI less ½ H2, in the gas, and the atom that it replaces from ferromagnetic solid Ni, which needn't be in equilibrium with this compound.", "search": "One Ni atom was replaced in each of 4 of its planes. At each site, PET-MAD relaxed 32 starts up to 1.5 Å off the site, and DFT the lowest one or two that stayed within 2.4 Å of it and left the other atoms on theirs. Any structure in which whole planes of the film had slid was set aside, even if lower, since these values are for the unfaulted film. The guest may be lower between the atoms, on top of the face, or where a neighbour has filled the site, none of which is sought here, and nor is any barrier.", "known_errors": ["Our check against measurements, mostly quoted ones, had only lone atoms in pure metals, with no halogen and only two on a lattice site. It added the interstitials' zero-point energies. For the deepest H's energy against the enthalpy of solution in the bulk, in 14 cases (H), rev-vdW-DF2 was off by a mean 0.11 eV (24% of their mean size), and by 21% in the changes between them, which met our mark. The first figure is 42% in RPBE, 52% in BEEF-vdW and 23% in r²SCAN+rVV10. For the face's state against the deepest, beside the enthalpy of segregation, in 15 cases (C, S, Si and H), rev-vdW-DF2 was off by a mean 0.29 eV (23% of their mean size), and by 56% in the changes between them, which missed our mark. The first figure is 25% in RPBE, 25% in BEEF-vdW and 30% in r²SCAN+rVV10. Those on a lattice site were off by 0.70 eV (50%) and 0.75 eV (79%), against measurements that we had marked beforehand as weak.", "In random samples, the differences between a case's states and tops moved by a mean 0.01 eV (1% of their mean size) and at most 0.10 eV, in 174 cases, with two more k-points each way in rev-vdW-DF2. Lone atoms' formation energies then moved by a mean 0.01 eV (1% of their mean size) and at most 0.14 eV, in 171 cases. The Bader charges' grid wasn't tested.", "Our DFT code, a second code with its own datasets, differed on the energies between states and tops by a mean 0.02 eV (1% of their mean size) and at most 0.14 eV, in 122 cases, and in r²SCAN+rVV10 by a mean 0.02 eV (1% of their mean size) and at most 0.15 eV, in 122 cases. It didn't repeat the formation energies.", "On lattice sites, a larger slab moved those differences in rev-vdW-DF2 by a mean 0.11 eV (13% of their mean size) and at most 0.53 eV, in 18 cases, and the formation energies by a mean 0.09 eV (5% of their mean size) and at most 0.59 eV, in 20 cases.", "Between the atoms, a larger slab moved those differences in rev-vdW-DF2 by a mean 0.08 eV (4% of their mean size) and at most 0.37 eV, in 9 cases, and the formation energies by a mean 0.05 eV (4% of their mean size) and at most 0.20 eV, in 9 cases.", "With three times the starts, on the same potential, 1 of 119 states and 1 of 15 tops were new or over 0.05 eV lower."], "sites": [{"site_under_the_outermost_atoms_Å": 0.3, "outcome": "No minimum was found with the guest on that site. DFT's starts ended 3 with the guest over 2.4 Å from the site."}, {"site_under_the_outermost_atoms_Å": 0.5, "outcome": "No minimum was found with the guest on that site. DFT's starts ended 3 with the guest over 2.4 Å from the site."}, {"site_under_the_outermost_atoms_Å": 1.7, "outcome": "No minimum was found with the guest on that site. DFT's starts ended 2 with one of the film's atoms moved by over 1.5 Å."}, {"site_under_the_outermost_atoms_Å": 4.0, "the_guest_lies": "in the site", "formation_energy_eV": {"rev-vdW-DF2": 5.82, "RPBE": 6.3, "BEEF-vdW": 6.01, "r²SCAN+rVV10": 6.55, "range": "0.73 eV, 12% of their mean size", "signs": "agree"}, "in_rev-vdW-DF2": {"move_off_the_site_Å": 0.6, "height_over_the_clean_face's_outermost_atoms_Å": -3.54, "nearest_neighbours_Å": {"Ni": [2.41, 2.87], "Si": [2.6, 2.62, 2.81, 2.89]}, "bader_charge_e": -0.29, "largest_move_of_a_film_atom_Å": 1.18, "it_and_its_neighbours_Å": "I 0.00 0.00 -3.54; Ni -0.70 -2.17 -2.74; Si -0.76 -1.51 -5.52; Si 1.86 -1.38 -2.31; Si -1.91 1.09 -1.80; Ni -2.18 1.75 -4.19; Si 1.98 2.03 -2.95"}}], "doubts": ["Some of these results are doubtful; see the notes after them."], "notes_on_the_results": {"doubts": ["The state at 4.0 Å isn't the lowest that was found. A structure with one of the film's atoms moved by over 1.5 Å lies 2.47 eV lower, in rev-vdW-DF2 on the structures' mesh, and such structures weren't sought for themselves."]}, "run_times": ["rev-vdW-DF2 single points on a crystal at several volumes in VASP, 2 runs (1 to 8 atoms): 356 to 1,259 s each on 16 vCPUs (AMD EPYC).", "RPBE single points on a crystal at several volumes in VASP, 2 runs (1 to 8 atoms): 41 to 200 s each on 16 vCPUs (AMD EPYC).", "BEEF-vdW single points on a crystal at several volumes in VASP, 2 runs (1 to 8 atoms): 380 to 592 s each on 16 vCPUs (AMD EPYC).", "r²SCAN+rVV10 single points on a crystal at several volumes in VASP, 2 runs (1 to 8 atoms): 106 to 719 s each on 16 vCPUs (AMD EPYC).", "a search with the learned potential PET-MAD, 5 runs (76 atoms): 60 to 178 s each on 16 vCPUs (AMD EPYC, Intel Xeon).", "rev-vdW-DF2 relaxation of a slab in VASP, with the learned potential PET-MAD choosing the steps, 12 runs (76 atoms): 375 to 4,340 s each on 16 vCPUs (AMD EPYC, Intel Xeon).", "rev-vdW-DF2 single point on a slab in VASP, with Bader's charges by critic2, 2 runs (76 atoms): 798 to 939 s each on 16 vCPUs (AMD EPYC).", "RPBE, BEEF-vdW and r²SCAN+rVV10 single points on a slab in VASP, 2 runs (76 atoms): 3,671 to 4,559 s each on 16 vCPUs (AMD EPYC, Intel Xeon).", "rev-vdW-DF2 test for spin in VASP, 2 runs (76 atoms): 1,190 to 4,757 s each on 16 vCPUs (AMD EPYC).", "rev-vdW-DF2 relaxation of a molecule, and its single points in four functionals, in VASP, 2 runs (2 atoms): 132 to 291 s each on 16 vCPUs (AMD EPYC, Intel Xeon)."]}